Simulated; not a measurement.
{"formula": "La2Sb", "space_group": "P4/nmm", "property": "magnetic ground state among collinear orders", "method": {"name": "r²SCAN+rVV10", "program": "dft", "known_error": "On metals with no moment on V to Ni or in an f shell in our tests, it told rightly whether a magnet has a net moment or is an antiferromagnet in 4 of 7, gave moments to 7 of 18 that have no magnetic order, and made weak magnets' moments several times too large. Its competing phases and elements may have used any of our builds. Put on one zero, their energies agreed within 0.13 meV per atom in nine of ten, but about one magnetic run in fifty ended in another state."}, "notes": ["The moments are spins alone, and a site's is that within a sphere whose radius is about 0.4 of its atom's shortest bond.", "A label such as La1 counts that element's sites, in the structure's order.", "The values with spin–orbit coupling rest on a further run, with no atom moved and the spins started along c. All the others leave it out.", "The polarisation is averaged over about 0.1 eV.", "r²SCAN+rVV10 can give a metal moments that are too large, or that the real one lacks, and can choose the wrong order."], "caution": "Some of these results are doubtful; see the notes after them.", "structure": {"origin_choice": 2, "cell": {"a": 4.622, "c": 9.239}, "sites": [["La", "2a", 0.75, 0.25, 0], ["La", "2c", 0.25, 0.25, 0.3643], ["Sb", "2c", 0.25, 0.25, 0.7273]], "relaxed_in": "r²SCAN+rVV10", "starting_structure": "a calculated one from the Alexandria database"}, "values": {"magnetic_order": "ferromagnetic", "kind_of_order_is_decided_in_this_method": true, "net_moment_μB_per_formula_unit": 0.69, "magnetisation_T": 0.082, "site_moments_μB": {"La1": 0.07, "La2": 0.22}, "spin_polarisation_at_fermi_level_percent": 16, "with_spin_orbit": {"sizes_of_spin_moments_μB": {"La": {"from": 0.12, "to": 0.23}}, "net_spin_moment_μB_per_formula_unit": 0.77}, "without_it_on_the_same_k_points": {"sizes_of_spin_moments_μB": {"La": {"from": 0.12, "to": 0.23}}, "net_spin_moment_μB_per_formula_unit": 0.77}, "list_of_orders": [{"order": "parallel spins", "energy_meV_per_magnetic_atom": 0}, {"order": "spins opposed in all of the La2–La2 pairs at 7.48 Å", "energy_meV_per_magnetic_atom": 4.7}, {"order": "spins opposed in all of the La2–La2 pairs at 7.48 Å (0.2 μB on only half of the La)", "energy_meV_per_magnetic_atom": 15.6}, {"order": "no moments", "energy_meV_per_magnetic_atom": 43}]}, "ground_state": {"method": "r²SCAN+rVV10", "program": "dft", "energy_above_hull_meV_per_atom": 39}, "notes_on_the_results": {"notes": ["By their coarse meshes of k-points, the list's energies can be several meV off.", "The crystal lies 39 meV per atom above another structure of this formula, a measured one (COD 2106121) in space group I4/mmm.", "This is the lowest state found from eight collinear starts. The list's distances and energies, per magnetic atom, are from rougher runs with fewer k-points, on the structure relaxed from parallel spins. With the full k-points, and relaxed only where that promised a gain, the best other state lies 4.2 meV per magnetic atom higher. The atoms that count as magnetic here are half of the La."]}}